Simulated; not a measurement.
{"formula": "K2MoBr5Cl", "space_group": "C2", "property": "refractive index and optical absorption", "method": {"name": "r²SCAN+U+rVV10 by independent particles, moved to HSE06's gap, without excitons, local fields, phonons or spin–orbit coupling", "program": "dft", "known_error": "We have no test on magnets, and in our tests on 54 other crystals with direct gaps over 1.2 eV, it missed the refractive index measured below the gap by 3% on average."}, "notes": ["In a magnet one shift for all transitions is crude, and those within an ion's own shell, which colour many such crystals, are missing.", "The onsets share the error of HSE06's gap. In our one test on a magnet of a 4d or 5d metal HSE06's gap was about 2 eV wider than the measured one, and in 44 magnetic insulators of 3d metals it missed by 0.7 eV on average.", "The remaining notes are on the crystal's structure and ground state.", "r²SCAN+U+rVV10 can choose the wrong magnetic order, or give one to a crystal that really has none.", "With a U, an order of the d orbitals can distort a crystal far more than it really does."], "caution": "The crystal's structure or ground state is in some doubt; see the notes after the results.", "structure": {"cell": {"a": 10.021, "b": 10.08, "c": 7.319, "beta": 132.89}, "sites": [["K", "2a", 0, 0, 0], ["K", "2a", 0, 0.4893, 0], ["Mo", "2b", 0, 0.7472, 0.5], ["Br", "2b", 0, 0.4959, 0.5], ["Br", "4c", 0.2131, 0.7459, 0.9805], ["Br", "4c", 0.2239, 0.2424, 0.4505], ["Cl", "2b", 0, 0.9826, 0.5]], "relaxed_in": "r²SCAN+U+rVV10 (U = 2.7 eV on Mo)", "starting_structure": "a calculated one from the Alexandria database"}, "values": {"refractive_index_at_long_wavelengths": 2.07, "electronic_permittivity": 4.3, "refractive_index_at_589_nm": 2.07, "refractive_index_at_589_nm_by_polarisation": {"at 3° from a": 2.03, "nearly perpendicular to the ab plane": 2.03, "along b": 2.19}, "birefringence_at_long_wavelengths": 0.2, "birefringence_at_589_nm": 0.155, "abbe_number": null, "onset_of_direct_absorption_at_1_per_μm_eV": 1.38, "onset_above_band_gap_eV": 0.12, "onset_of_direct_absorption_at_10_per_μm_eV": 3.81, "direct_absorption_at_589_nm_per_μm": 7.0, "efficiency_of_an_ideal_solar_cell_0.5_μm_thick_by_direct_absorption_percent": 29.0}, "ground_state": {"method": "r²SCAN+U+rVV10", "program": "dft", "energy_above_hull_meV_per_atom": 19, "magnetic_order": "antiferromagnetic"}, "notes_on_the_results": {"notes": ["Every transition is moved up by 0.36 eV, which makes the least direct gap 1.26 eV, as in HSE06. That is also its band gap.", "The transition across r²SCAN+U+rVV10's least direct gap is weak: its Kane energy 2|p|²/m is 0.09 eV, as a mean over polarisations. No transition at that point up to 3.0 eV higher has a mean Kane energy of 1 eV.", "Some polarisation reaches 1 per μm at 1.26 eV, and at 3.71 eV all of them do, a spread of 2.45 eV. The first polarisation lies along b and the last nearly perpendicular to the ab plane, 90° apart.", "Up to 8 eV, the mean ε₂, smoothed by 0.1 eV, has peaks of 1.7 at 2.0 eV, 3.5 at 5.1 eV and 2.2 at 6.9 eV.", "Light of 589 nm lies above the direct gap, so the index there is the real part of a complex one, which we haven't tested and which can change fast with the wavelength. The mean index doesn't rise from 656 nm to 486, where it is 2.28 and 1.94, so it has no Abbe number.", "Sunlight (AM1.5G) offers 37.2 mA/cm² above the band gap of 1.26 eV, of which a film 500 nm thick on a mirror, with no reflection at its front, absorbs 32.8. With only the radiative loss of a perfect absorber with that gap, a film's efficiency would be 29.0%.", "The remaining notes are on the crystal's structure and ground state.", "The crystal's relaxation began in space group I4mm with 9 atoms in the primitive cell, and didn't keep that symmetry.", "The gap in r²SCAN+U+rVV10 may be too narrow, but a U on Mo or W can also open a gap in a crystal that is really a metal."]}, "run_times": {"this_property": ["HSE06 single point with band energies (18 atoms, 16 k-points, bands at 5 k-points, spin-polarised): 1.7 min on 16 vCPUs (Intel Xeon).", "HSE06 single point with band energies (18 atoms, 16 k-points, bands at 5 k-points, spin-polarised): 72 s on 32 vCPUs (Intel Xeon).", "PBEsol+U single point, 2 runs (18 atoms, 4 k-points, spin-polarised): 9 to 12 s each on 4 vCPUs (Intel Xeon).", "PBEsol+U search for the lowest filling of the orbitals (18 atoms, 4 k-points, spin-polarised, light settings): 94 s on 4 vCPUs (Intel Xeon).", "r²SCAN+U+rVV10 single point with independent-particle optics (18 atoms, 72 k-points, 36-point k-mesh for the optics, 179 bands, k·p interpolation between the k-points, spin-polarised): 2.2 min on 16 vCPUs (Intel Xeon).", "r²SCAN+U+rVV10 single point with independent-particle optics (18 atoms, 72 k-points, 1 k-point for the optics, 39 empty bands, spin-polarised): 52 s on 16 vCPUs (AMD EPYC).", "Together these used 2.0 vCPU-hours."]}}